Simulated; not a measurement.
{"property": "migration barrier of a dopant or an impurity", "host": "Si", "host_structure": "diamond-cubic", "guest": "Ti", "defect": "interstitial Ti", "charge": 1, "unpaired_electrons": 3, "choice_of_charge": "A rough first look in r²SCAN tried the charges +2, +1 and 0. This one was taken as the lowest of those over part of the gap. It needn't be the stable one at a given Fermi level.", "definition": "The highest point of the lowest path that was found on which the guest can travel without end in at least one direction, counted from the defect's lowest form (a form is a relaxed local minimum), at a fixed charge and spin. As for diffusion in equilibrium, the path needn't pass through that form, though a guest that starts there has to get out of it first. The guest may take a host atom's site while that atom stays beside it (within 3.3 Å for the lowest form, unless the path has a lower one, and about 4.7 Å on the way, or 0.3 Å more in the larger cell). It leaves out the energy to form the defect, and any trapping at others.", "method": "Plane-wave PAW DFT in our DFT code, on the host's r²SCAN lattice, with the supercell fixed and all atoms free. Forms were relaxed from many starts and joined by climbing-image elastic bands, in r²SCAN at 420 eV, in 64 sites with 2×2×2 k-points. The search then went on from its low forms and hops in 216 sites with one mean-value k-point. In all it took 62 relaxations and 22 bands in r²SCAN. r²SCAN's barrier is from single points on the deciding structures, at 520 eV with 2×2×2 k-points. HSE06's adds to each of those the change from r²SCAN to HSE06 in the 64-site cell, where both relaxed the forms and the bands. HSE06 had no search of its own. The number of unpaired electrons was held, and a path on which it changes could be lower. A charged cell has a uniform background, and no correction, which would nearly cancel in a barrier. There is no zero-point, thermal, spin–orbit or added dispersion term.", "known_errors": "Against measured barriers of interstitials, r²SCAN missed 13 in covalent semiconductors, mostly silicon, by 0.11 eV on average (at worst 0.75 too low); 5 of H, Li and He in TiO₂, SnO₂ and In₂O₃ by 0.42 eV on average (at worst 1.15 too low); and 10 loosely measured ones, most in nitrides, by 0.43 eV on average (at worst 1.15 too low). HSE06 did about as well. None was of a halogen or in HfO₂, ZrO₂ or Al₂O₃, and a measured barrier can include trapping or be along a harder direction. The search can miss a lower form or path. A second one, with other random starts and twice the effort, moved 3 of 97 barriers by over 0.1 eV. VASP, on the same structures, came within 0.02 eV of 18 r²SCAN barriers of closed-shell defects in hosts with a gap, on average, and 0.11 at worst.", "migration_barrier_eV": {"r2SCAN": 1.96, "HSE06": 1.93}, "r2SCAN_barrier_is_for_travel": "in all three dimensions", "directions": {"about": "These are r²SCAN's as relaxed, and those by extent count from form A. Directions and planes are in the conventional cell, and stand for their equivalents, which together may span more dimensions than one path does. All but the lowest had a lighter search, and so are upper bounds.", "r2SCAN_barriers_by_extent_of_travel_eV": {"in all three dimensions": 1.95}}, "path": {"about": "Structures and energies here are r²SCAN's as relaxed, before the final single points, and energies count from form A. A letter stands for all of a form's copies by symmetry, and a hop may be taken either way. Up to five of the lowest forms are listed, with those on the path. Other atoms than those named may lie well off their sites.", "forms": {"A": {"r2SCAN_energy_eV": 0.0, "is": "Ti between the sites. Nearest to the guest are 4 Si at 2.47 Å and 6 Si at 2.77 Å."}}, "hops": [{"hop": 1, "between": ["A", "A"], "largest_moves": "Ti by 2.4 Å", "r2SCAN_energies_along_it_eV": [0.0, 0.37, 1.67, 1.95, 1.03, 0.0], "is_the_highest": true, "its_moments_or_occupations_change_on_the_way": true}], "a_sequence_of_hops_that_repeats": [1], "at_the_highest_saddle": "Nearest to the guest are 6 Si at 2.41 to 2.47 Å."}, "other_spins_with_energies_over_this_lowest_form": [{"unpaired_electrons": 1, "lowest_form_eV": {"r2SCAN": 0.26, "HSE06": 0.29}, "top_of_its_path_eV": {"r2SCAN": 1.94, "HSE06": 1.93}}], "r2SCAN_as_relaxed_by_sites_in_the_supercell_eV": {"64": 1.98, "216": 1.95, "64, for the larger cell's form and saddle": 1.97}, "structures": {"about": "The cells are the host's r²SCAN ones. The atoms are those within 4.5 Å of the guest, in Å from it, as r²SCAN relaxed them. The saddle needn't lie beside the lowest form.", "space_group": "Fd-3m (227)", "conventional_cell_ang": [[5.444, 0.0, 0.0], [0.0, 5.444, 0.0], [0.0, 0.0, 5.444]], "supercell_ang": [[0.0, -16.332, 0.0], [-16.332, 0.0, 0.0], [0.0, 0.0, -16.332]], "lowest_form": ["Ti 0.00 0.00 0.00", "Si -1.42 1.42 -1.43", "Si 1.43 1.42 1.43", "Si 1.43 -1.43 -1.43", "Si -1.43 -1.43 1.43", "Si 0.00 2.77 0.00", "Si -2.77 0.00 0.00", "Si 0.00 0.00 -2.77", "Si 0.00 0.00 2.77", "Si 2.77 0.00 0.00", "Si 0.00 -2.77 0.00"], "highest_saddle": ["Ti 0.00 0.00 0.00", "Si 0.73 -2.18 0.73", "Si -0.73 2.18 -0.73", "Si -0.79 -0.71 2.23", "Si 0.79 0.71 -2.23", "Si 2.23 -0.71 -0.79", "Si -2.23 0.71 0.79", "Si -2.01 -2.02 -2.01", "Si 2.01 2.02 2.01", "Si 0.67 0.68 3.44", "Si 3.44 0.68 0.67", "Si -3.44 -0.68 -0.67", "Si -0.67 -0.68 -3.44", "Si -0.67 -3.44 -0.67", "Si 0.67 3.44 0.67"]}, "warnings_in_any_run_including_those_set_aside": {"cutoff_below_recommended": "The cutoff of 420 eV is below the recommended 500 eV.", "changed_orbitals": "An atom's p, d or f electrons moved to other orbitals or atoms between two SCF runs.", "neb_electronic_states": "The barrier may be based on energies from two different electronic states.", "lost_moment": "An atom or the cell lost its initial magnetic moment.", "neb_end_point": "The last end point has a residual force of 0.0608 eV/Å, so the barrier from this end point is underestimated."}, "run_times": ["a first look at one charge, with several r²SCAN relaxations side by side, in our DFT code (65 atoms): 708 s on 16 vCPUs (AMD EPYC).", "a stretch of the search, which is many r²SCAN relaxations and elastic bands, in our DFT code, 4 runs (65 to 217 atoms): 3,004 to 6,057 s each on 16 vCPUs (AMD EPYC).", "r²SCAN single point, in our DFT code, 6 runs (65 atoms): 26 to 83 s each on 16 vCPUs (AMD EPYC).", "r²SCAN single point, at the higher cutoff and on the finer mesh, in our DFT code, 4 runs (217 atoms): 300 to 752 s each on 16 vCPUs (AMD EPYC).", "relaxations in r²SCAN and then in HSE06, in our DFT code, 2 runs (65 atoms): 228 to 477 s each on 16 vCPUs (AMD EPYC).", "elastic bands in r²SCAN and then in HSE06, with their ends' relaxations, in our DFT code, 2 runs (65 atoms): 1,105 to 1,450 s each on 16 vCPUs (AMD EPYC).", "elastic bands in r²SCAN and then in HSE06, with their ends' relaxations, in our DFT code, 3 runs (65 atoms): 1,099 to 3,862 s each on 32 vCPUs (AMD EPYC, Intel Xeon).", "HSE06 single point, in our DFT code, 2 runs (65 atoms): 225 to 259 s each on 16 vCPUs (AMD EPYC)."]}